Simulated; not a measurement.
{"formula": "Tl2Hg3Te4", "space_group": "C2/c", "property": "the gap and the moments in a hybrid functional", "method": {"name": "a hybrid functional, starting from the crystal as relaxed in r²SCAN+rVV10", "program": "dft", "settings": {"hybrid": "PBE0"}, "run_in": "PBE0", "as_run": ["The DFT code calculated the crystal as relaxed in r²SCAN+rVV10, with no atom moved, in PBE0, which has 25% exact exchange at every range, with the rest of exchange and correlation from PBE."], "in_general": "Bands and any moments are made self-consistent in the hybrid from the ground state's magnetic order, with atoms held and without spin–orbit coupling. The less a crystal screens, the more exact exchange it needs. In our tests against 125 nonmagnetic solids' measured gaps, HSE06 was mostly nearer where PBE0 gave under 5 eV, which averaged 0.5 too wide. PBE0 was nearer above. Beyond 6.5 eV both fell short. The DFT code gives the levels and the moments, and our own scripts find the band edges among them.", "caveats": ["Spin–orbit coupling, which is left out, may narrow this gap. In our tests on 202 insulators with thallium, pooled over methods from PBE and r²SCAN to hybrids and G₀W₀, it took 0.15 eV off the gap in the median, and up to 1.0."]}, "notes": ["The DFT code calculated the crystal as relaxed in r²SCAN+rVV10, with no atom moved, in PBE0, which has 25% exact exchange at every range, with the rest of exchange and correlation from PBE."], "structure": {"cell": {"a": 12.718, "b": 7.432, "c": 13.809, "beta": 117.38}, "sites": [["Tl", "8f", 0.1561, 0.0887, 0.0424], ["Hg", "4e", 0, 0.1399, 0.25], ["Hg", "8f", 0.0571, 0.3749, 0.6521], ["Te", "8f", 0.1064, 0.3658, 0.4368], ["Te", "8f", 0.1872, 0.0964, 0.7698]], "relaxed_in": "r²SCAN+rVV10", "starting_structure": "a measured one from the Crystallography Open Database"}, "values": {"band_gap_by_PBE0_in_eV": 1.91}, "notes_on_the_results": {"notes": ["Band gap (PBE0): 1.91 eV, direct, at Γ. Spin–orbit coupling, which is left out, may narrow this gap. In our tests on 202 insulators with thallium, pooled over methods from PBE and r²SCAN to hybrids and G₀W₀, it took 0.15 eV off the gap in the median, and up to 1.0. r²SCAN+rVV10's own gap is 0.96 eV, and direct."]}, "run_times": {"this_calculation": ["PBE0 single point (18 atoms, 30 k-points): 29 s on 32 vCPUs (AMD EPYC).", "PBE0 single point with band energies (18 atoms, 30 k-points, bands at 8 k-points): 2.4 min on 32 vCPUs (Intel Xeon).", "Together these used 91 vCPU-minutes."]}}